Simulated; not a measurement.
{"formula": "Cs3Hg2Br7", "space_group": "Cmmm", "property": "electric field gradients and quadrupole couplings", "method": {"name": "r²SCAN+rVV10", "program": "dft", "known_error": "These runs use's own PAW data, which differ from the ground state's."}, "notes": ["The gradients are for atoms at rest. Vzz is the tensor's principal value of largest size. A coupling is the size of eQVzz/h, for the isotope's tabulated quadrupole moment Q (Stone, IAEA, INDC(NDS)-0833, 2021). A site's number counts its element's sites in the structure's order.", "Spin–orbit coupling is left out, which can move the gradients at and beside Hg. In our tests it moved some heavy elements' by next to nothing, and Bi's in Bi₂Se₃ by over half.", "We haven't compared a gradient at Hg with measurement, so the known error doesn't cover it."], "caution": "Some of these results are doubtful; see the notes after them.", "values": {"sites": {"Cs1": {"Vzz_1e21_V_per_m2": -1.15, "asymmetry": 0.75, "isotope": "133Cs", "quadrupole_coupling_size_MHz": 0.095, "highest_NQR_line_MHz": 0.019}, "Cs2": {"Vzz_1e21_V_per_m2": -3.72, "asymmetry": 0.38, "isotope": "133Cs", "quadrupole_coupling_size_MHz": 0.309, "highest_NQR_line_MHz": 0.065}, "Hg": {"Vzz_1e21_V_per_m2": -7.08, "asymmetry": 0.86, "Vzz_axis": "along b (towards a neighbouring Br)", "isotope": "201Hg", "quadrupole_coupling_size_MHz": 66.3, "highest_NQR_line_MHz": 37.0}, "Br1": {"Vzz_1e21_V_per_m2": 36.1, "asymmetry": 0.01, "isotope": "79Br", "quadrupole_coupling_size_MHz": 269, "highest_NQR_line_MHz": 135}, "Br2": {"Vzz_1e21_V_per_m2": 33.2, "asymmetry": 0.07, "isotope": "79Br", "quadrupole_coupling_size_MHz": 248, "highest_NQR_line_MHz": 124}, "Br3": {"Vzz_1e21_V_per_m2": 29.0, "asymmetry": 0.07, "isotope": "79Br", "quadrupole_coupling_size_MHz": 216, "highest_NQR_line_MHz": 108}, "Br4": {"Vzz_1e21_V_per_m2": 25.3, "asymmetry": 0.25, "isotope": "79Br", "quadrupole_coupling_size_MHz": 189, "highest_NQR_line_MHz": 95.6}}}, "structure": {"cell": {"a": 5.668, "b": 27.135, "c": 5.505}, "sites": [["Cs", "2a", 0, 0, 0], ["Cs", "4i", 0, 0.186, 0], ["Hg", "4j", 0, 0.3962, 0.5], ["Br", "2c", 0.5, 0, 0.5], ["Br", "4i", 0, 0.402, 0], ["Br", "4j", 0, 0.0971, 0.5], ["Br", "4j", 0, 0.2966, 0.5]], "relaxed_in": "r²SCAN+rVV10", "starting_structure": "a calculated one from the Alexandria database"}, "ground_state": {"method": "r²SCAN+rVV10", "program": "dft", "energy_above_hull_meV_per_atom": 14, "magnetic_order": "none"}, "notes_on_the_results": {"notes": ["Where the asymmetry is near 1, Vzz's sign and axis say little.", "The remaining notes are on the crystal's structure and ground state.", "In r²SCAN+rVV10, a gap as narrow as this crystal's is often half the real one, or less."]}, "run_times": {"this_property": ["r²SCAN+rVV10 single point with electric field gradients (12 atoms, 100 k-points): 32 s on 4 vCPUs (Intel Xeon)."]}}